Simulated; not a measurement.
{"formula": "AuSn4", "space_group": "I4_1/a", "property": "surface energy and work function", "of": {"face": "(1 0 1)", "termination": "Sn, with Au at 0.16 Å beneath it as cut"}, "method": {"name": "r²SCAN on a slab", "program": "dft"}, "notes": ["The cut breaks 17.4 Sn–Sn (3.07 to 3.68 Å) and 13.1 Au–Sn (2.90 to 2.95 Å) bonds per nm², for the two new faces together.", "The slab is bare and stoichiometric. A learned potential (PET-OMat) chose its cut and starting positions, from which r²SCAN relaxed it.", "The values leave out spin–orbit coupling.", "The remaining notes are on the crystal's structure and ground state.", "r²SCAN puts grey tin, the reference for Sn, about 0.1 eV per atom too far below white tin, the metal (against the real difference in Mehl et al., arXiv:2010.07168). So a metal's formation energy can be about 0.1 eV too high for each Sn atom, as our fit to measured intermetallics also finds, with a wide scatter. That changes its energy above the hull only where elemental Sn is a competing phase."], "caution": "Some of these results are doubtful; see the notes after them.", "structure": {"origin_choice": 2, "cell": {"a": 6.309, "c": 13.118}, "sites": [["Au", "4a", 0, 0.25, 0.125], ["Sn", "16f", 0.186, 0.0258, 0.7171]], "relaxed_in": "r²SCAN", "starting_structure": "a calculated one from the Alexandria database", "slab": {"atoms": 30, "thickness_A": 17.1, "surface_cell": {"a": 6.31, "b": 7.93, "gamma": 113.4}}}, "values": {"surface_energy_J_per_m2": null, "work_function_eV": null}, "ground_state": {"method": "r²SCAN", "program": "dft", "energy_above_hull_meV_per_atom": 135, "magnetic_order": "none"}, "notes_on_the_results": {"notes": ["More than 3.5 Å below the face, neighbouring atoms move 0.7 Å against each other as the slab relaxes, so it may no longer be a piece of this crystal. So its figures are unreliable, and none is given as a value.", "The remaining notes are on the crystal's structure and ground state.", "Another structure of this formula, one from the Materials Project in space group Ccce, lies 48 meV per atom below the crystal."], "on_the_method": {"known_error": "None applies, since it gives no value."}}, "run_times": {"this_property": ["The learned potential PET-OMat, first guess at the structure, which DFT may not use (10 atoms): 7 s on 4 vCPUs (Intel Xeon).", "The learned potential PET-OMat, screening and relaxations of candidate slabs, 4 runs (at most 112 atoms): from 42 s (1 face) to 6.8 min (13 faces) on 16 vCPUs (AMD EPYC), summing to 9.6 min.", "r²SCAN relaxation in a fixed cell, 7 runs (cell with vacuum): from 64 s (20 atoms, 36 k-points, 9 steps) to 7.4 min (60 atoms, 20 k-points, 8 steps) on 16 vCPUs (AMD EPYC), summing to 18 min.", "r²SCAN single point, 12 runs: from 28 s (10 atoms, 756 k-points) to 2.4 min (60 atoms, 35 k-points, cell with vacuum) on 16 vCPUs (AMD EPYC), summing to 13 min.", "Together these used 11 vCPU-hours.", "These runs were for 7 cuts of its faces together."]}}